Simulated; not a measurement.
{"formula": "Sr2BiAuO6", "space_group": "C2/m", "property": "refractive index and optical absorption", "method": {"name": "r²SCAN by independent particles, moved to HSE06's gap, without excitons, local fields, phonons or spin–orbit coupling", "program": "dft", "known_error": "In our tests on 54 crystals with direct gaps over 1.2 eV, it missed the refractive index measured below the gap by 3% on average, while Abbe numbers were about a quarter too high, and absorption near the edge was often only half the measured."}, "notes": ["If p, d or f levels of Bi and Au form a band edge, spin–orbit coupling mixes them, which can brighten a weak or forbidden transition, though not one that parity forbids, and can shrink the spread between polarisations.", "If this gap lies between the filled and the empty d levels of Au, excitations within that shell can absorb light far below it.", "The onsets share the error of HSE06's gap. In our one test on a compound with trivalent Cu, Ag or Au, the mixed-valent AgO, HSE06's gap was a few tenths of an eV narrower than the measured one, though it often overstates other metals' gaps between d levels.", "Coordinates of k are in the reciprocal axes of the conventional cell.", "The remaining notes are on the crystal's structure and ground state.", "In our tests on compounds of Rh, Ir, Pd, Pt or Au with oxygen or a halogen, the gap in r²SCAN was typically 30 to 50% narrower than HSE06's, which may itself be too wide."], "structure": {"cell": {"a": 11.363, "b": 5.587, "c": 5.153, "beta": 112.33}, "sites": [["Sr", "4i", 0.2609, 0, 0.7898], ["Bi", "2a", 0, 0, 0], ["Au", "2d", 0, 0.5, 0.5], ["O", "4i", 0.1846, 0, 0.2775], ["O", "8j", 0.0786, 0.2607, 0.8018]], "relaxed_in": "r²SCAN", "starting_structure": "a calculated one from the Alexandria database"}, "values": {"refractive_index_at_long_wavelengths": 2.16, "electronic_permittivity": 4.66, "refractive_index_at_589_nm": 2.25, "refractive_index_at_589_nm_by_polarisation": {"at 17° from a": 2.09, "along b": 2.28, "at 39° from c": 2.38}, "birefringence_at_long_wavelengths": 0.244, "birefringence_at_589_nm": 0.287, "abbe_number": 15, "onset_of_direct_absorption_at_1_per_μm_eV": 3.43, "onset_above_band_gap_eV": 0.48, "onset_of_direct_absorption_at_10_per_μm_eV": 3.94, "direct_absorption_at_589_nm_per_μm": 0, "efficiency_of_an_ideal_solar_cell_0.5_μm_thick_by_direct_absorption_percent": 1.8}, "ground_state": {"method": "r²SCAN", "program": "dft", "energy_above_hull_meV_per_atom": 38, "magnetic_order": "none"}, "notes_on_the_results": {"notes": ["Every transition is moved up by 1.15 eV, which makes the least direct gap 3.08 eV, as in HSE06. The band gap in HSE06 is 2.95 eV, and without phonons nothing is absorbed between the two.", "The transition across r²SCAN's least direct gap, at a point near k = (0, 0.46, 0.5), is forbidden or nearly so: its Kane energy 2|p|²/m is under 0.01 eV. The first transition at that point whose mean Kane energy is 1 eV or more lies 2.00 eV higher.", "Direct absorption that is under 1 per μm, but can still matter in a thick piece, begins at the least direct gap of 3.08 eV.", "Some polarisation reaches 1 per μm at 3.35 eV, and at 3.48 eV all of them do, a spread of 0.13 eV. The first polarisation lies at 42° from c and the last along b, 90° apart.", "Up to 10 eV, the mean ε₂, smoothed, has peaks of 5.6 at 4.3 eV, 6.7 at 5.3 eV, 4.5 at 7.7 eV and 4.0 at 9.6 eV.", "Sunlight (AM1.5G) offers 2.2 mA/cm² above the band gap of 2.95 eV, of which a film 500 nm thick on a mirror, with no reflection at its front, absorbs 0.8 by direct transitions. With only the radiative loss of a perfect absorber with that gap, a film's efficiency would be 1.8%.", "Spin–orbit coupling, which is left out, narrows the band gap by 0.05 eV, but hardly changes the least direct one.", "In hindsight, the test on AgO probably shows no error of HSE06's."]}, "run_times": {"this_property": ["HSE06 single point with band energies (10 atoms, 60 k-points, bands at 7 k-points): 22 s on 16 vCPUs (AMD EPYC).", "r²SCAN single point with independent-particle optics, 2 runs (10 atoms, 120 k-points): 14 s (1 k-point for the optics, 26 empty bands) and 6.0 min (43 empty bands) on 4 vCPUs (AMD EPYC).", "Together these used 31 vCPU-minutes."]}}